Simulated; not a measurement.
{"property": "binding of a point defect to a dislocation", "host": "AlAs", "host_structure": "zinc-blende", "dislocation": "perfect 60° dislocation", "burgers_vector": "1/2⟨110⟩, 4.02 Å long", "line": "⟨110⟩", "glide_plane": "{111}", "core": "As core", "form": "glide set, with a 5/7 ring and a single period (rings as seen along the line)", "defect": "Fe in place of Al", "series": ["Substitutes for Al, and its vacancy, at the perfect 60° dislocation (As core) in AlAs, by defect", "Fe in place of Al at the dislocations of AlAs, by dislocation"], "definition": "The defect's energy in the perfect crystal less that at its best place found at the core, each over the same cell without it, so that a positive value means attraction. The defect is defined by the atoms added and removed, and may take any shape. The main value has the Fermi level at the middle of each method's own gap, and on each side the charge that HSE06 makes stable there, among those found. The cores' own bands keep their filling.", "cell": "A periodic cell of 576 atoms, 16.1 Å long along the line, has two straight dislocations of opposite sign. Each lies 20 Å from the nearest other, and the cell was strained to cancel its mean stress, except along the line. They were begun undissociated, and the cell is too small for widely split partials. The two cores are chemically unlike, and can carry opposite charges, which shifts each one's electrostatic potential. One dislocation takes the defect.", "method": "Plane-wave PAW DFT in our DFT code, at 0 K, with no vibrations or spin–orbit coupling. Every run has a cutoff of 330 eV (the middle of its fade, and below the program's default for many elements), with our DFT code's larger frozen core for As, and Gaussian smearing of 0.01 eV. r²SCAN relaxed the structures, at its own lattice. The values in HSE06 and a dielectric-dependent r²SCAN hybrid (12.1% exact exchange, which is 1/ε∞ in r²SCAN) are single points on those. Each supercell's energy follows our DFT code's search for lower electronic states, magnetic ones included. The reference is a perfect supercell of 576 atoms with the same length along the line. Forces are under 0.02 eV/Å, at the k-point (¼, ¼, ¼). Charged cells have Kumagai and Oba's correction, with r²SCAN's static permittivity (a mean of 10.3), and the two cells are aligned by the potential at the atoms farthest from the cores. A charge counts only where our own test finds its carriers bound to the defect, and not spread through the cell or along a core. A carrier that only a hybrid's own relaxation would trap is missed.", "search": "At the core the learned potential PET-OMat made 55 relaxations, from unlike sites and from random leaps. At each charge of the main search another learned potential relaxed 35 starts. DFT relaxed 22 structures: the lowest of those and some sites picked for their strain or bonding, and at other charges its own lowest. The perfect crystal was searched likewise, with 3 in DFT.", "known_errors": "This kind of calculation missed its small check against measurements. In Si, r²SCAN binds neutral O 44% and neutral B 90% more strongly than measured, and neutral Au 53% more weakly, though measurements average over sites. A weaker check of sites, mostly against images of nitride alloys, passed with 9 of 10: in eight cases in GaN, AlN and diamond (four from one experiment) r²SCAN puts the solute on the observed side of the core, as its size alone would, and in GaN it picks the dislocation that gathers more Al, but not the one that gathers more Mg. Binding energies in other hosts, and the charge levels, are unchecked. In 15 repeats, a cell with 1.8 times the atoms changed r²SCAN's binding by 0.025 eV (3%) on average, and by up to 0.08 eV (20%) for a charged dopant in GaAs. In 5, a longer line changed it by 0.016 eV (1%) on average. In 29 random cases, two searches from different seeds, one twice as wide and neither with exchanges of atoms, gave main values within 0.05 eV in 25. For a vacancy and an interstitial in SiC they differed by 0.6 and 0.7 eV (19 and 66%). In 6 cases the energy at some charge differed by over 0.1 eV, so the other charges and the levels are less sure. On 67 bindings in 14 semiconductors, r²SCAN in VASP differed by 0.024 eV (2%) on average, and at most by 0.18 eV (43%), for Cu in InP. That leaves out five in which VASP ended in another spin state, and those in which it gave no value. In 58 tests of r²SCAN, PBEsol and RPBE on small cells, these settings gave forces within 0.5% of those at 600 eV with the default cores.", "doubts": ["A charged defect's binding here includes the electrostatic potential of a charged line, which depends on the distance to the other core, and in a real crystal on its screening."], "charge": {"at_the_core": 1, "in_the_perfect_crystal": -1}, "binding_energy_eV": {"r²SCAN": 0.43, "HSE06": 0.53, "dielectric-dependent r²SCAN hybrid": 0.46}, "agreement": "All find attraction. They span 0.10 eV, or 21% of their mean size.", "by_charge": {"+3": {"r²SCAN at the core": "4 As at 2.41–2.53 Å, 4.0 μB, but not stable while the clean core is neutral, so the core itself may hold these carriers", "r²SCAN in the perfect crystal": "not calculated"}, "+2": {"r²SCAN at the core": "5 As at 2.41–2.80 Å, 3.0 μB, but not stable while the clean core is neutral, so the core itself may hold these carriers", "r²SCAN in the perfect crystal": "not calculated"}, "+1": {"r²SCAN at the core": "4 As at 2.42–2.51 Å, 4.0 μB", "r²SCAN in the perfect crystal": "leaves holes in a band"}, "0": {"r²SCAN at the core": "5 As at 2.41–2.86 Å, 5.0 μB", "r²SCAN in the perfect crystal": "4 As at 2.44 Å, 5.0 μB", "binding_eV": {"r²SCAN": 0.37, "HSE06": 0.37}}, "−1": {"r²SCAN at the core": "4 As at 2.49–2.59 Å, 4.0 μB", "r²SCAN in the perfect crystal": "4 As at 2.45 Å, 4.0 μB", "binding_eV": {"r²SCAN": 0.25, "HSE06": 0.34}}}, "charge_levels": {"about": "Transitions between the charges that count, in eV above the perfect crystal's valence edge, so with no shallow, hydrogen-like ones. HSE06 has only the charges that r²SCAN makes stable, or nearly so, in or near its gap, at the core or in the crystal. The core's are given only within the window in which the clean core stays neutral, as judged by the clean array's bands and by opening or forming a bond to trap two carriers, with like trials of one. Here it's narrowed by a deeper trap, which separate runs found by relaxing a guest's charged form without the guest.", "r²SCAN": {"crystal's_gap": 1.81, "in_the_perfect_crystal": {"0/−1": 0.98}, "window": [0.59, 1.35], "at_the_core": {"+1/0": 0.89, "0/−1": 1.1}, "binding_eV_with_the_Fermi_level_at_the_window's_ends": [0.67, 0.25]}, "HSE06": {"crystal's_gap": 2.09, "in_the_perfect_crystal": {"0/−1": 0.82}, "window": [0.83, 1.65], "at_the_core": {"+1/−1": 1.14}, "binding_eV_with_the_Fermi_level_at_the_window's_ends": [0.95, 0.34]}}, "by_place": {"about": "r²SCAN's binding at each unlike place that it relaxed, with the charge 0 there and in the perfect crystal.", "columns": ["x from the core's middle (Å)", "y", "the clean site's volume (% over the crystal's)", "nearest atoms", "binding (eV)"], "rows": [[-2.0, 0.8, -3.4, "5 As at 2.41–2.86 Å", 0.37], [2.9, 0.8, 0.1, "4 As at 2.33–2.49 Å, with 3 μB, for 5 in the crystal", 0.16], [1.0, 3.9, 9.2, "4 As at 2.47–2.58 Å", 0.07], [-8.4, 10.7, 0.1, "4 As at 2.44–2.45 Å", 0.01, "between the dislocations"], [1.3, -2.7, -6.2, "4 As at 2.30–2.38 Å, with 3 μB, for 5 in the crystal", -0.02], [1.4, -2.3, -6.2, "5 As at 2.32–2.63 Å, with 3 μB, for 5 in the crystal", -0.29]]}, "structures_in_r²SCAN": {"about": "Of the main states. Atoms are given in Å from the guest, with z along the line, and at the core y normal to {111}. The crystal's nearest neighbours are 2.46 Å apart. A Löwdin charge depends on its basis, and suits only a comparison of the two places.", "clean_core": {"period_ang": 4.02, "in_8.03_ang_of_line": {"rings_of_3_4_5_or_7_atoms": {"5": 2, "7": 6}, "atoms_without_their_four_usual_neighbours": {"As bonded to 2 Al and 1 As": 2, "As bonded to 3 Al and 1 As": 2}}, "shortest_and_longest_bonds_ang": {"Al–As": [2.38, 2.6], "As–As": [2.46, 2.46]}, "least_and_greatest_bond_angle_deg": [81, 135]}, "at_the_core": {"ang_from_the_core's_middle": 2.9, "side": "away from the extra half-plane (stretched)", "clean_site's_Voronoi_volume_percent_over_the_crystal's": 0.1, "clean_site's_neighbours": {"As": 4}, "electron's_potential_energy_at_the_clean_site_over_the_far_atoms'_eV": 0.21, "nearest_atoms": "4 As at 2.42–2.51 Å", "ang_off_its_site": 0.24, "host_atoms_that_moved_over_0.3_bonds": 1, "Lowdin_charge_e": 0.98, "moment_added_to_the_cell_muB": 4.0, "guest's_Hirshfeld_moment_muB": 3.38, "charge_correction_eV": 0.07, "atoms": ["Fe 0.00 0.00 0.00", "As -1.99 -1.15 -0.76", "As -0.55 2.39 -0.29", "As 1.28 -0.91 -1.92", "As 1.24 -0.93 1.97", "Al 1.81 3.24 -0.20", "Al -1.53 -3.43 0.50", "Al 0.04 -0.09 3.90", "Al 0.12 -0.06 -3.99", "Al -1.79 3.15 1.68", "Al 3.52 -0.01 -1.96", "Al 3.48 0.00 2.04", "As -1.92 -1.29 -3.33", "Al 1.82 -3.30 -1.59", "Al -1.82 3.12 -2.32", "As 3.08 2.45 1.83"]}, "in_the_perfect_crystal": {"nearest_atoms": "4 As at 2.45 Å", "ang_off_its_site": 0.01, "host_atoms_that_moved_over_0.3_bonds": 0, "Lowdin_charge_e": 0.98, "moment_added_to_the_cell_muB": 4.0, "guest's_Hirshfeld_moment_muB": 3.38, "charge_correction_eV": 0.07, "atoms": ["Fe 0.00 0.00 0.00", "As 1.17 -0.82 1.99", "As -2.31 -0.80 0.00", "As -0.01 2.45 -0.01", "As 1.16 -0.82 -2.00", "Al 0.02 -0.01 3.98", "Al -2.32 -3.24 -0.01", "Al 2.28 3.27 -0.01", "Al 0.02 -0.01 -3.99", "Al -1.15 3.28 1.97", "Al 1.17 -3.25 2.01", "Al -3.48 -0.01 1.98", "Al 3.46 -0.02 2.01", "Al -3.47 -0.01 -1.99", "Al 1.17 -3.25 -2.02", "Al -1.15 3.28 -1.99", "Al 3.46 -0.02 -2.02"]}}, "run_times": ["r²SCAN relaxation of the host alone in the dipole's cell, with a search for lower electronic states, in our DFT code (576 atoms): 31 s on one H100.", "a search of a defect's sites and shapes, with the learned potential PET-OMat, 2 runs (576 atoms): 139 to 157 s each on 16 vCPUs (AMD EPYC, Intel Xeon).", "r²SCAN relaxation of the defect in the dipole's cell, with a search for lower electronic states, in our DFT code, 22 runs (576 atoms): 53 to 259 s each on one H100.", "relaxations with a learned potential, and not DFT, 8 runs (576 atoms): 3 to 13 s each on one shared H100.", "r²SCAN relaxation of the host after the guest has left, in the dipole's cell, with a search for lower electronic states, in our DFT code, 8 runs (576 atoms): 31 to 45 s each on one H100.", "HSE06 single point of the defect in the dipole's cell, with a search for lower electronic states, in our DFT code, 5 runs (576 atoms): 214 to 610 s each on one H100.", "HSE06 single point of the host alone in the dipole's cell, with a search for lower electronic states, in our DFT code (576 atoms): 49 s on one H100.", "r²SCAN relaxation of carriers that the clean core traps, in the dipole's cell, with a search for lower electronic states, in our DFT code, 8 runs (576 atoms): 31 to 216 s each on one H100.", "HSE06 single point of carriers that the clean core traps, in the dipole's cell, with a search for lower electronic states, in our DFT code, 2 runs (576 atoms): 49 to 68 s each on one H100.", "dielectric-dependent r²SCAN hybrid single point of the defect in the dipole's cell, with a search for lower electronic states, in our DFT code (576 atoms): 327 s on one H100.", "dielectric-dependent r²SCAN hybrid single point of the host alone in the dipole's cell, with a search for lower electronic states, in our DFT code (576 atoms): 70 s on one H100.", "r²SCAN relaxation of the host alone in the perfect supercell, with a search for lower electronic states, in our DFT code (576 atoms): 24 s on one H100.", "r²SCAN relaxation of the defect in the perfect supercell, with a search for lower electronic states, in our DFT code, 3 runs (576 atoms): 72 to 103 s each on one H100.", "HSE06 single point of the defect in the perfect supercell, with a search for lower electronic states, in our DFT code, 2 runs (576 atoms): 329 to 504 s each on one H100.", "HSE06 single point of the host alone in the perfect supercell, with a search for lower electronic states, in our DFT code (576 atoms): 50 s on one H100.", "dielectric-dependent r²SCAN hybrid single point of the defect in the perfect supercell, with a search for lower electronic states, in our DFT code (576 atoms): 382 s on one H100.", "dielectric-dependent r²SCAN hybrid single point of the host alone in the perfect supercell, with a search for lower electronic states, in our DFT code (576 atoms): 72 s on one H100."]}